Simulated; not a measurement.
{"formula": "MgMoO4", "space_group": "C2/m", "property": "relaxed structure and ground state", "method": {"name": "rev-vdW-DF2", "program": "VASP 6.6.1", "in_general": "The crystal is relaxed with density functional theory in VASP, a plane-wave PAW code, using rev-vdW-DF2, a nonlocal van der Waals functional, with spin. DFT starts from a learned potential's guess (PET-MAD or PET-OMat) where that lies near the starting structure, and from the starting structure too where the guess goes far. A few collinear magnetic orders are tried wherever a moment survives, and the relaxation keeps the starting symmetry unless such an order lowers it. All this is at 0 K, for perfectly ordered crystals, without zero-point energy, spin–orbit coupling or a Hubbard U. VASP gives the energies, forces and stresses, and our own optimiser moves the atoms and the cell, with the stress corrected for the finite cutoff."}, "structure": {"cell": {"a": 10.335, "b": 9.33, "c": 7.069, "beta": 106.91}, "sites": [["Mg", "4g", 0, 0.1792, 0], ["Mg", "4i", 0.2015, 0, 0.3579], ["Mo", "4h", 0, 0.2499, 0.5], ["Mo", "4i", 0.2702, 0, 0.9051], ["O", "4i", 0.1404, 0, 0.0387], ["O", "4i", 0.2002, 0, 0.6454], ["O", "8j", 0.0422, 0.1526, 0.304], ["O", "8j", 0.1342, 0.3439, 0.0278], ["O", "8j", 0.1418, 0.3556, 0.6092]], "relaxed_in": "rev-vdW-DF2", "starting_structure": "a measured one from the Crystallography Open Database", "before_relaxation": {"space_group": "C2/m", "cell": {"a": 10.157, "b": 9.246, "c": 7.03, "beta": 105.9}, "sites": [["Mg", "4g", 0, 0.1766, 0], ["Mg", "4i", 0.1986, 0, 0.3593], ["Mo", "4h", 0, 0.2534, 0.5], ["Mo", "4i", 0.2712, 0, 0.9047], ["O", "4i", 0.1393, 0, 0.0383], ["O", "4i", 0.2003, 0, 0.6318], ["O", "8j", 0.0387, 0.1513, 0.3036], ["O", "8j", 0.1309, 0.3482, 0.0225], ["O", "8j", 0.1342, 0.3573, 0.6113]]}}, "values": {"volume_Å3_per_atom": 13.59, "density_g_per_cm3": 3.75, "formation_energy_eV_per_atom": -2.443, "band_gap_eV": 3.65, "least_direct_gap_eV": 3.67, "magnetic_order": "none"}, "measured": ["Measured at 293 K: a = 10.157 Å, b = 9.246 Å, c = 7.030 Å and β = 105.90° (Gemmi et al., Journal of Applied Crystallography, 2015; COD 2300504). The relaxed volume is 2.7% larger. In the measured cell, the relaxed fractional coordinates put every atom within 0.10 Å of its measured place."], "notes_on_the_results": {"notes": ["Relaxed MgMoO₄: space group C2/m, 24 atoms in the primitive cell, 13.59 Å³ per atom, 3.75 g/cm³", "Neighbours: Mg1 and Mg2 have 6 O at 2.04 to 2.18 Å [MgO₆ octahedron, angles 80 to 99°]. Mo1 and Mo2 have 4 O at 1.75 to 1.85 Å [MoO₄ tetrahedron, angles 105 to 120°]. O1 has 1 Mo at 1.85 Å and 3 Mg (1 at 2.16 and 2 at 2.18 Å). O2, O4 and O5 have 1 Mo at 1.75 to 1.77 Å and 1 Mg at 2.04 to 2.07 Å. O3 has 1 Mo at 1.81 Å and 2 Mg at 2.08 and 2.12 Å. The shortest Mg–Mg distance is 3.24 Å and Mg–Mo 3.46 Å.", "Formation energy: −2.443 eV per atom, from hcp Mg (space group P6_3/mmc), bcc Mo (space group Im-3m) and O₂ molecules.", "Magnetism: no moments survive from a start with parallel spins.", "Band gap (rev-vdW-DF2): 3.65 eV, indirect, from the zone-boundary point k = (1, 0, 0) to Γ. The least direct gap is 3.67 eV, at Γ. Here k is in the reciprocal axes of the conventional cell."]}, "run_times": {"this_calculation": ["VASP, rev-vdW-DF2 single point, 2 runs (24 atoms): 97 s (18 k-points, spin-polarised, light settings) and 2.9 min (75 k-points) on 32 vCPUs (AMD EPYC).", "The learned potential PET-OMat, finite-difference Hessian to precondition DFT's relaxation (24 atoms): 13 s on 4 vCPUs (AMD EPYC).", "VASP, rev-vdW-DF2 relaxation (24 atoms, 18 k-points, 5 steps): 4.2 min on 32 vCPUs (AMD EPYC).", "VASP, rev-vdW-DF2 single point with band energies (24 atoms, 36 k-points, bands at 131 k-points): 7.8 min on 32 vCPUs (AMD EPYC).", "Together these used 8.8 vCPU-hours."]}}